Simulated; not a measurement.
{"formula": "CuInTe2", "space_group": "I-42d", "property": "sound speeds, the Debye temperature, and rough estimates of the thermal conductivity", "method": {"name": "Christoffel's equation for sound, starting from the crystal as relaxed in optB86b-vdW", "program": "VASP 6.6.1", "run_in": "optB86b-vdW", "by_quantity": ["Debye temperature, longitudinal speed of sound, transverse speed of sound: optB86b-vdW, from the elastic constants"], "in_general": "The elastic constants, from strained cells in the ground state's own method, give the speeds and the Debye temperature. Cahill's model gives the conductivity of a glass, and Slack's formula a rough one for the crystal, with no scattering calculated and the anharmonicity guessed from Poisson's ratio. In our test on 51 measured crystals, with r²SCAN's elastic constants, Slack's was typically off by a factor of 2.6, either way. The ground state's own program gives the stresses. Our own scripts fit the elastic constants to them, and apply the published formulas."}, "structure": {"cell": {"a": 6.244, "c": 12.535}, "sites": [["Cu", "4a", 0, 0, 0], ["In", "4b", 0, 0, 0.5], ["Te", "8d", 0.214, 0.25, 0.125]], "relaxed_in": "optB86b-vdW", "starting_structure": "a measured one from the Crystallography Open Database"}, "values": {"longitudinal_sound_speed_of_a_polycrystal_in_km/s": 3.48, "shear_sound_speed_of_a_polycrystal_in_km/s": 1.78, "Debye_mean_of_the_sound_speeds_in_km/s": 1.98, "highest_sound_speed_in_any_direction_in_km/s": 3.71, "lowest_sound_speed_in_any_direction_in_km/s": 1.38, "acoustic_impedance_of_a_polycrystal_in_MRayl": 20.5, "Debye_temperature_from_the_elastic_constants_in_K": 188, "least_lattice_thermal_conductivity_at_300_K_by_Cahill's_model_in_W/(m_K)": 0.39, "lattice_thermal_conductivity_at_300_K_by_Slack's_formula_in_W/(m_K)": null}, "notes_on_the_results": {"notes": ["Sound, from the elastic constants by VASP's optB86b-vdW: in a polycrystal 3.48 km/s lengthwise and 1.78 in shear, from a bulk modulus of 46.2 GPa, a shear modulus of 18.7 GPa and a density of 5.89 g/cm³. Its acoustic impedance is 20.5 MRayl.", "The three waves' speeds in km/s are 3.23, 2.12 and 2.09 along a; 3.23, 2.09 and 2.09 along c. Over all directions they range from 1.38 to 3.71.", "Debye temperature: 188 K, from a mean speed of 1.98 km/s, which is over the single crystal's directions and weights the slowest waves most.", "Cahill's model gives 0.39 W/(m K) at 300 K for the conductivity that its lattice would have as a glass, which is roughly the least that it could have.", "In optB86b-vdW it is a metal, whose electrons carry and scatter heat, so Slack's estimate is left out."]}, "run_times": {"this_calculation": ["The learned potential PET-OMat, finite-difference Hessian to precondition DFT's relaxation, 4 runs (8 atoms): 8 to 10 s each on 4 vCPUs (Intel Xeon), summing to 35 s.", "VASP, optB86b-vdW relaxation in a fixed cell for the elastic constants, 4 runs (8 atoms, 11×11×11 k-mesh): from 11 min (2 steps) to 30 min (3 steps) on 16 vCPUs (Intel Xeon), summing to 85 min.", "Together these used 23 vCPU-hours."]}}